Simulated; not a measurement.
{"formula": "Sb2(SO4)3", "space_group": "P2_1/c", "property": "point defect", "of": {"defect": "F on O's site", "site": ["O", "4e", 0.0948, 0.5537, 0.2387]}, "method": {"name": "HSE06 supercell at one k-point, with the atoms held where r²SCAN left them after a search in PBEsol, and corrected for its size", "program": "VASP 6.6.1, with our DFT code for the band gap and the permittivities, and pydefect 0.10.1 for the correction"}, "notes": ["Only the nearest neighbours are listed, so longer bonds may be left out.", "The remaining notes are on the crystal's structure and ground state.", "The gap in r²SCAN is typically 20 to 30% too narrow, by our tests.", "With spin–orbit coupling a gap in r²SCAN is usually too narrow, so it needn't be nearer the real one than the gap without."], "caution": "Some of these results are doubtful; see the notes after them.", "structure": {"cell": {"a": 13.169, "b": 4.822, "c": 17.804, "beta": 126.43}, "sites": [["Sb", "4e", 0.1223, 0.1969, 0.4429], ["Sb", "4e", 0.3487, 0.0552, 0.7793], ["S", "4e", 0.1625, 0.6297, 0.6091], ["S", "4e", 0.1779, 0.6759, 0.3306], ["S", "4e", 0.4419, 0.0574, 0.6123], ["O", "4e", 0.0524, 0.5058, 0.5981], ["O", "4e", 0.0948, 0.5537, 0.2387], ["O", "4e", 0.1551, 0.5606, 0.3989], ["O", "4e", 0.1361, 0.5912, 0.0705], ["O", "4e", 0.1702, 0.5248, 0.8338], ["O", "4e", 0.2072, 0.057, 0.0666], ["O", "4e", 0.2712, 0.641, 0.7112], ["O", "4e", 0.3128, 0.5882, 0.3714], ["O", "4e", 0.3184, 0.0663, 0.5193], ["O", "4e", 0.4339, 0.5474, 0.1851], ["O", "4e", 0.4701, 0.1115, 0.3938], ["O", "4e", 0.4849, 0.1422, 0.1313]], "relaxed_in": "r²SCAN", "starting_structure": "a calculated one from the Open Quantum Materials Database"}, "values": {"host_band_gap_eV": 5.58, "stable_charges": [1, -1], "transition_levels": [{"charges": "+1/-1", "above_valence_band_eV": 2.82, "below_conduction_band_eV": 2.76}]}, "ground_state": {"method": "r²SCAN", "program": "our DFT code", "energy_above_hull_meV_per_atom": 0, "magnetic_order": "none"}, "notes_on_the_results": {"notes": ["Charges from +1 to −1 were calculated, in a supercell of 136 atoms whose images lie 9.6 Å apart. There, at one mean-value k-point, away from Γ, VASP relaxed 15 defect structures with PBEsol, and then, with r²SCAN, the best at each charge that the defect held. A relaxation stops, often at its first step in the second functional, once it is predicted to gain under 4 meV more in the first or 8 meV in the second, and that gain is counted. One that runs out of steps may have up to 50 meV left. The size correction (after Kumagai and Oba) uses a static permittivity of 17 to 26 by axis. Of three sites it is on the one that is lowest at a charge of +1, by 0.07 and 0.36 eV in PBEsol. Its other charges were started only there, and on another site its levels may differ. Of the twelve sites that O has, only three were calculated.", "VASP then ran HSE06 on four of the defect's structures and on the perfect cell, with the atoms held. Those are the states that were stable in r²SCAN or might become so, and the hybrid hasn't tested any other charge. The valence-band top is the perfect cell's highest level, moved by r²SCAN's step from its k-point to the true top, and the gap of 5.6 eV is HSE06's by our DFT code. These values leave out spin–orbit coupling, which narrows the ground state's gap by 0.11 eV.", "As the Fermi level rises through the gap, the defect's charge goes from +1 to −1. (+1/−1) lies 2.82 eV above the valence-band top and 2.76 eV below the conduction-band bottom. It takes more than one electron at once (negative U), and there the charge 0 lies 1.11 eV higher.", "Counting from the valence-band top, the study from r²SCAN's energies, in the same gap, has (+1/−1) at 2.66 eV.", "At a charge of +1, it has 1 S at 1.58 Å, where O had 1 S at 1.45 Å. At a charge of −1, it has 1 Sb at 2.05 Å, where O had 1 S at 1.45 Å (of which 1 S is now 2.66 Å away), and lies 1.2 Å off the site.", "At a charge of −1, HSE06 leaves a force of 1.1 eV/Å, net of any in the perfect cell, on an atom, so that state might gain up to some tenths of an eV by relaxing.", "HSE06 often makes so wide a gap too narrow, by a few tenths of an eV or, in the widest, by over 2 eV, so levels may lie further from one edge or both than is given, and one just inside the true gap may be missed.", "The remaining notes are on the crystal's structure and ground state.", "The ground state's band edges weren't searched for again with spin–orbit coupling, so its gap with that may be too wide."], "on_the_method": {"known_error": "Twenty donors' levels were 0.13 eV from measured ones on average, but the eight deeper than 0.1 eV were 0.3 off and the worst 1.2."}}, "run_times": {"this_property": ["Our DFT code, r²SCAN single point (68 atoms, 12 k-points): 13 s on 16 vCPUs (AMD EPYC).", "Our DFT code, HSE06 single point with band energies (68 atoms, 8 k-points, bands at 1 k-point): 5.2 min on 32 vCPUs (AMD EPYC).", "Our DFT code, r²SCAN single point with band energies (68 atoms, 30 k-points, bands at 4 k-points): 21 s on 16 vCPUs (AMD EPYC).", "Our DFT code, r²SCAN DFPT Γ-point phonons, permittivity and Born charges with their ground state (68 atoms, 12 k-points, further k-points of its own for the field's response): 7.2 min on 16 vCPUs (AMD EPYC).", "pydefect, finite-size charge corrections, 20 runs: 2 to 7 s each on 4 vCPUs, summing to 61 s.", "Its runs, timed or not, include those on the perfect crystal, and the semilocal search for the defect's structures."]}}